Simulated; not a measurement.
{"formula": "MgTiO3", "space_group": "R3c", "property": "point defect", "of": {"defect": "interstitial H"}, "method": {"name": "r²SCAN supercell at one k-point, searched from several starting structures in PBEsol, corrected for its size, and set against HSE06's band edges", "program": "VASP 6.6.1, with our DFT code for the band edges and the permittivity, and pydefect 0.10.1 for the correction", "known_error": "This sort of defect wasn't checked systematically, but donors' levels deeper than 0.1 eV were 0.4 eV from measured ones on average, and anion vacancies' 0.6 eV; formation energies were 0.5 eV off for Schottky and Frenkel pairs, nearly all in halides, and a like calculation of neutral oxygen vacancies was 0.8 eV off."}, "notes": ["Charges from +1 to −1 were calculated, in a supercell of 80 atoms whose images lie 10.1 Å apart. There, at one mean-value k-point, away from Γ, VASP relaxed ten defect structures with PBEsol, and then, with r²SCAN, the best at each charge that the defect held. A relaxation stops, often at its first step in the second functional, once it is predicted to gain under 4 meV more in the first or 8 meV in the second, and that gain is counted. One that runs out of steps may have up to 50 meV left. The size correction (after Kumagai and Oba) uses a static permittivity of 17 to 24 by axis.", "The remaining notes are on the crystal's structure and ground state.", "In a wide-gap oxide of Ti, V, Nb, Ta, Mo or W, the gap in r²SCAN is typically 0 to 15% below the measured edge of absorption, by our tests."], "caution": "Some of these results are doubtful; see the notes after them.", "values": {"host_band_gap_eV": 5.11, "stable_charges": [1, 0, -1], "transition_levels": [{"charges": "+1/0", "above_valence_band_eV": 4.21, "below_conduction_band_eV": 0.9, "kind": "electron localised at the defect"}, {"charges": "0/-1", "above_valence_band_eV": null, "below_conduction_band_eV": null}], "formation_energy_with_fermi_level_at_valence_band_top_eV": {"+1": -2.16, "0": 2.05, "-1": 6.69}, "formation_energy_with_fermi_level_in_mid_gap_eV": 0.39, "growth_for_these_energies": {"favours_the_defect": "most", "chemical_potentials_from_elements_at_0_K_eV": {"H": -0.71}, "in_equilibrium_with": ["H₂ gas at 1000 K and 1 bar"]}, "unpaired_electrons": {"+1": 0, "0": 1, "-1": 0}, "capture_of_a_carrier": {"charge_before": 0, "captures": "hole", "zero_phonon_line_eV": 4.22, "relaxation_energy_eV": 0.84, "mean_phonon_energy_meV": 83, "huang_rhys_factor": 10.2, "classical_barrier_to_nonradiative_capture_eV": 3.36, "emission_peak_if_radiative_eV": 3.37, "emission_width_at_300_K_eV": 0.65}}, "structure": {"cell": {"a": 5.069, "c": 13.74}, "sites": [["Mg", "6a", 0, 0, 0], ["Ti", "6a", 0, 0, 0.2141], ["O", "18b", 0.0426, 0.3465, 0.2735]], "relaxed_in": "r²SCAN", "starting_structure": "a calculated one from the Materials Cloud three-dimensional crystals database, as copied in the data set Massive Atomic Diversity"}, "ground_state": {"method": "r²SCAN", "program": "our DFT code", "energy_above_hull_meV_per_atom": 21, "magnetic_order": "none"}, "notes_on_the_results": {"notes": ["Aligned by the mean electrostatic potential, HSE06's valence-band top lies 0.71 eV below r²SCAN's, and its conduction-band bottom 0.54 eV above r²SCAN's, whose gap is 3.86 eV with the supercell's settings. Unless it is said below, a deep level stays put while those edges move, so its depth changes by that edge's shift.", "At the level (+1/0) the electron is localised on a single Ti (one with 6 O neighbours). Its energy is taken from the orbital that it fills, in the distorted cell with that orbital empty, since r²SCAN would spread it out, and moves with the conduction-band bottom from r²SCAN to HSE06. The level (0/−1) isn't settled, since if the localised electron comes out too deep, it comes out too near the conduction band. The crossing (+1/−1) doesn't depend on that, and lies 4.43 eV above the valence-band top.", "At a charge of +1, it has 1 O at 1.01 Å. At a charge of −1, it has 1 Ti at 1.59 Å. At a charge of 0 the defect has the localised electron. 82% of its orbital is on one Ti. The Ti's 6 bonds to O, of 1.83 to 2.14 Å, lengthen by between 0.01 and 0.15 Å.", "At a charge of 0 the defect can capture a hole from the valence-band top, which frees 4.22 eV. The atoms then move, by 1.1 amu^½ Å in mass-weighted distance, and give 0.84 eV to phonons, so the emission peaks at 3.37 eV. Of that relaxation, 0.31 eV is the correction for the cell's size, mostly for the ions' polarisation beyond it. The motion and its forces are only those within the cell. By the forces that set off that motion, the phonons' mean energy is 83 meV, and so the Huang–Rhys factor is 10. That makes the band 0.62 eV wide at half its height in the cold, and 0.65 eV at 300 K. The two states' parabolas cross 3.4 eV up, which is the classical barrier to capture without light. Any error in HSE06's gap passes into these energies. Stiff modes rule the phonons' mean energy, so the Huang–Rhys factor is a lower bound. The hole is taken from its band's edge, though by this method it first traps itself in this crystal, by 0.64 eV, which would lower the zero-phonon line by as much. In our tests in GaN, this method's emission peaks were 0.15 to 0.9 eV too low.", "By this method an electron also traps itself in the perfect crystal, by 0.50 eV, so no more than the rest of its depth binds it to the defect.", "These numbers aren't settled, and are only for information. Counted from the valence-band top, the runs put the level (0/−1) at 4.64 eV.", "H₂ is taken as no richer than at 1000 K and 1 bar, and all else is at 0 K. Steam and hydrogen's other gaseous compounds are counted only as solids at 0 K, so in a crystal that hydrogen reduces easily the true formation energy is higher. With the Fermi level less than 2.16 eV above the valence-band top its energy is below zero, so it would form until it had pushed the Fermi level back.", "The charge 0 is stable by only 0.21 eV, which is within this method's error, so it may not be stable at all. Only its likeliest places were calculated, so a lower one may have been missed. Only the nearest neighbours are listed, so longer bonds may be left out. In such a compound of Ti, HSE06's gap may be too wide as well as too narrow, and the levels' depths err with it. The edges' error also passes into the formation energies of charged states, and of those with a shallow or localised carrier.", "The remaining notes are on the crystal's structure and ground state.", "The crystal lies 21 meV per atom above another structure of this formula, a measured one (COD 9003758) in space group R-3."]}, "run_times": {"this_property": ["Our DFT code, r²SCAN single point (10 atoms, 108 k-points): 6 s on 4 vCPUs (AMD EPYC).", "Our DFT code, HSE06 single point with band energies (10 atoms, 4×4×4 k-mesh, bands at 4 k-points): 18 s on 16 vCPUs (AMD EPYC).", "Our DFT code, r²SCAN single point with band energies (10 atoms, 6×6×6 k-mesh, bands at 4 k-points): 10 s on 4 vCPUs (AMD EPYC).", "Our DFT code, r²SCAN DFPT Γ-point phonons, permittivity and Born charges with their ground state (10 atoms, 108 k-points, further k-points of its own for the field's response): 14 s on 16 vCPUs (AMD EPYC).", "pydefect, finite-size charge corrections, 18 runs: 2 to 4 s each on 4 vCPUs, summing to 45 s.", "Its runs, timed or not, include those on the perfect crystal, and any on an element, but not those behind its hull of competing phases."]}}